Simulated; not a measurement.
{"formula": "SrBiSb", "space_group": "P2_1/m", "property": "plasma frequency and Fermi velocity", "method": {"name": "r²SCAN+rVV10", "program": "The DFT code and BoltzTraP2 26.3.1", "known_error": "In our tests on 28 metals, its plasma frequencies missed the measured ones by 13% in the median and were mostly too high, most of all in the magnets Fe and FeSn, at 1.7 and 2.6 times the measured."}, "notes": ["BoltzTraP2 interpolated the bands from 6182 irreducible k-points. The sums over the Fermi surface are at 300 K, without spin–orbit coupling. The plasma frequency is Drude's, unscreened. All electrons are taken to have one mean free path λ, which isn't calculated. Correlations that make electrons heavier are left out."], "structure": {"cell": {"a": 4.909, "b": 4.427, "c": 9.272, "beta": 103.52}, "sites": [["Sr", "2e", 0.0926, 0.25, 0.203], ["Bi", "2e", 0.7063, 0.25, 0.4801], ["Sb", "2e", 0.4479, 0.25, 0.8895]], "relaxed_in": "r²SCAN+rVV10", "starting_structure": "a calculated one, made by putting other elements into a structure from the Materials Project or the Crystallography Open Database and relaxing it with the learned potential PET-OMat"}, "values": {"plasma_frequency_eV": 1.65, "rms_fermi_velocity_1e5_m_per_s": 4.39, "resistivity_times_mean_free_path_1e-16_ohm_m2": 86.9, "lowest_plasma_frequency_eV": 0.82, "highest_plasma_frequency_eV": 1.99, "resistivity_times_mean_free_path_along_best_axis_1e-16_ohm_m2": 62.4, "resistivity_times_mean_free_path_along_worst_axis_1e-16_ohm_m2": 286}, "ground_state": {"method": "r²SCAN+rVV10", "program": "dft", "energy_above_hull_meV_per_atom": 4, "magnetic_order": "none"}, "notes_on_the_results": {"notes": ["The plasma frequency is 1.99 eV along b, 1.89 along a and 0.82 normal to the ab plane, with a root mean square of 1.65. On their own k-mesh, these sums have 0.18 states per eV and atom at the Fermi level.", "The resistivity times λ is 62.4 × 10⁻¹⁶ Ω m² along a, 66.7 along b and 286 normal to the ab plane, with a harmonic mean of 86.9."]}, "run_times": {"this_property": ["r²SCAN+rVV10 single point with band energies, 11 runs (6 atoms, 252 k-points): from 10 s (bands at 117 k-points) to 57 s (bands at 2,060 k-points) on 16 vCPUs (Intel Xeon), summing to 5.3 min.", "BoltzTraP2, band interpolation and Boltzmann transport, 4 runs (6 atoms): from 3 s (5 bands, 117 irreducible k-points) to 29 s (6 bands, 2,262 irreducible k-points) on 4 vCPUs (AMD EPYC), summing to 41 s.", "BoltzTraP2, band interpolation and Boltzmann transport (6 atoms, 6 bands, 6,182 irreducible k-points): 1.9 min on 32 vCPUs (AMD EPYC).", "Together these used 2.5 vCPU-hours."]}}